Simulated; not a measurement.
{"formula": "Y4ZnPTe2", "space_group": "P2/m", "property": "relaxed structure and formation energy", "method": {"name": "r²SCAN+rVV10", "program": "dft", "known_error": "On compounds with a large volume per atom in our tests, it missed measured formation enthalpies by 0.06 eV per atom and volumes by 1.7% on average. Its competing phases and elements may have used any of our builds. Put on one zero, their energies agreed within 0.13 meV per atom in nine of ten, but about one magnetic run in fifty ended in another state."}, "notes": ["A learned potential took the relaxation's first steps, and DFT finished it. No distortion of lower symmetry was looked for, except any that an order of spins or orbitals brings, so the crystal may be unstable against one.", "In our tests the cohesive energies of 22 transition metals missed by 0.4 eV per atom on average, and a compound carries its elements' errors in proportion.", "The states at the Fermi level are averaged over about 0.1 eV.", "A label such as Y1 counts that element's sites, in the structure's order.", "Our list of phases has no other structure of this formula, so none was compared."], "structure": {"cell": {"a": 7.339, "b": 4.12, "c": 7.361, "beta": 108.39}, "sites": [["Y", "2m", 0.2669, 0, 0.7845], ["Y", "2n", 0.2477, 0.5, 0.2238], ["Zn", "1a", 0, 0, 0], ["P", "1e", 0.5, 0.5, 0], ["Te", "1f", 0, 0.5, 0.5], ["Te", "1g", 0.5, 0, 0.5]], "relaxed_in": "r²SCAN+rVV10", "before_relaxation": {"source": "a calculated one from the Alexandria database", "space_group": "P2/m", "cell": {"a": 7.384, "b": 4.123, "c": 7.405, "beta": 108.21}, "sites": [["Y", "2m", 0.2691, 0, 0.7839], ["Y", "2n", 0.2491, 0.5, 0.2258], ["Zn", "1a", 0, 0, 0], ["P", "1e", 0.5, 0.5, 0], ["Te", "1f", 0, 0.5, 0.5], ["Te", "1g", 0.5, 0, 0.5]]}}, "values": {"formation_energy_eV_per_atom": -1.345, "energy_above_hull_meV_per_atom": 74, "cohesive_energy_eV_per_atom": 4.8, "band_gap_eV": 0.0, "states_at_fermi_level_per_eV_per_atom": 0.47, "unenhanced_sommerfeld_coefficient_mJ_per_K2_per_mol_of_atoms": 1.1, "density_g_per_cm3": 5.56, "volume_Å3_per_atom": 26.4, "magnetic_order": "antiferromagnetic", "kind_of_order_is_decided_in_this_method": false, "net_moment_μB_per_formula_unit": 0.0, "formation_energy_with_spin_orbit_eV_per_atom": -1.341, "band_gap_with_spin_orbit_eV": 0.0, "states_at_fermi_level_with_spin_orbit_per_eV_per_atom": 0.47, "dimensions_of_bonding": 3, "is_polar": false, "nearest_neighbours_Å": {"Y–P": 2.82, "Y–Zn": 2.88, "Y–Te": 3.07}, "neighbours": {"Y1": "2 P at 2.82 Å, 1 Zn at 2.88 Å and 3 Te (1 at 3.09 and 2 at 3.14 Å)", "Y2": "1 P at 2.84 Å, 2 Zn at 2.89 Å and 3 Te (2 at 3.07 and 1 at 3.13 Å)", "Zn": "6 Y (2 at 2.88 and 4 at 2.89 Å) [octahedron, angles 84 to 96°]", "P": "6 Y (4 at 2.82 and 2 at 2.84 Å)", "Te1": "6 Y (2 at 3.13 and 4 at 3.14 Å)", "Te2": "6 Y (4 at 3.07 and 2 at 3.09 Å)"}, "shortest_distances_of_other_pairs_Å": {"Y–Y": 3.86}, "lowest_mixture_of_other_formulas": [{"formula": "Y2PTe", "space_group": "P6_3/mmc", "share_of_atoms": 0.5, "formation_energy_eV_per_atom": -1.838, "structure_is_by_analogy": true}, {"formula": "Y6ZnTe5", "space_group": "C2/m", "share_of_atoms": 0.3, "formation_energy_eV_per_atom": -1.411, "structure_is_from": "Alexandria"}, {"formula": "YZn", "space_group": "Pm-3m", "share_of_atoms": 0.2, "formation_energy_eV_per_atom": -0.383, "structure_is_from": "the Materials Project"}], "energy_above_that_mixture_meV_per_atom": 74}, "notes_on_the_results": {"notes": ["The values with spin–orbit coupling rest on a further run, with no atom moved and the spins started along c. All the others leave it out. The coupling's change in the states at the Fermi level is only rough, above all near a band's edge, since its tetrahedra aren't corrected for the bands' curvature.", "The hull is built from a list of measured and predicted phases of these elements, in the same method. Most of those were relaxed by a learned potential and then loosely by DFT, which in a few left the potential's cell as it was. Unlike the crystal, the competing phases and elements weren't searched for opposed orders of spins that no one atom holds, which could lower some of them.", "Through its 2 P and 3 Te, Y1 shares edges with 8 Y, and corners with 9 Y (Y–P/Te–Y 86 to 180°). Through its 1 P and 3 Te, Y2 shares edges with 5 Y, and corners with 10 Y (Y–P/Te–Y 84 to 180°). That count leaves out Zn.", "The formation energy is relative to hcp Y (ferromagnetic in r²SCAN+rVV10, unlike the real metal; the moments lower that metal by about 40 meV per Y atom), hcp Zn, black P (measured enthalpies usually start from red P or else from white P, which lies higher) and trigonal Te.", "The magnetic order is undecided, since the lowest states are too close to rank with confidence. Each spin is spread over several atoms or lies between them. The spin density's absolute value adds up to 0.61 μB per formula unit, and the moments within atomic spheres, without their signs, to 0.19. The state that counts as parallel spins has a net moment of 0.43 μB per formula unit. DFT often gives a metal weak moments that the real one lacks, so this one's may not be real."]}, "run_times": {"relaxation_and_ground_state": ["The learned potential PET-MAD, first guess at the structure, which DFT may not use (8 atoms): 13 s on 4 vCPUs (AMD EPYC).", "r²SCAN+rVV10 single point, 2 runs (8 atoms): 11 s (144 k-points, light settings) and 20 s (48 k-points, spin-polarised) on 4 vCPUs (AMD EPYC).", "r²SCAN+rVV10 single point, 9 runs: from 7 s (8 atoms, 144 k-points, spin-polarised, light settings) to 78 s (16 atoms, 72 k-points, spin-polarised, light settings) on 16 vCPUs, summing to 3.5 min.", "r²SCAN+rVV10 relaxation, 2 runs (8 atoms): 10 s (200 k-points, 4 steps) and 34 s (180 k-points, spin-polarised, 6 steps) on 16 vCPUs (AMD EPYC).", "r²SCAN+rVV10 single point, 19 runs (spin-polarised): from 12 s (8 atoms, 80 k-points, light settings) to 18 min (16 atoms, 216 k-points) on 4 vCPUs (Intel Xeon), summing to 46 min.", "r²SCAN+rVV10 single point, 2 runs (16 atoms, 512 k-points, spin-polarised): 2.1 to 4.3 min each on 16 vCPUs (Intel Xeon).", "r²SCAN+rVV10 relaxation (16 atoms, 216 k-points, spin-polarised, 4 steps): 2.2 min on 16 vCPUs (Intel Xeon).", "r²SCAN+rVV10 single point with band energies (16 atoms, 216 k-points, bands at 154 k-points, spin-polarised): 2.7 min on 16 vCPUs (Intel Xeon).", "r²SCAN+rVV10 single point with density of states (16 atoms, 48 k-points, 384-point k-mesh for the density of states, spin-polarised): 1.7 min on 16 vCPUs (Intel Xeon).", "r²SCAN+rVV10+SOC single point with density of states (16 atoms, 48 k-points, 384-point k-mesh for the density of states): 16 min on 16 vCPUs (Intel Xeon).", "Together these used 12 vCPU-hours."]}}